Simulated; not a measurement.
{"formula": "SbSBr", "space_group": "Pnma", "property": "relaxed structure and ground state", "method": {"name": "PBE", "program": "VASP 6.6.1", "in_general": "The crystal is relaxed with density functional theory in VASP, a plane-wave PAW code, using PBE, a GGA functional, with spin. DFT starts from a learned potential's guess (PET-MAD or PET-OMat) where that lies near the starting structure, and from the starting structure too where the guess goes far. A few collinear magnetic orders are tried wherever a moment survives, and the relaxation keeps the starting symmetry unless such an order lowers it. All this is at 0 K, for perfectly ordered crystals, without zero-point energy, spin–orbit coupling, a Hubbard U or long-range dispersion forces. VASP gives the energies, forces and stresses, and our own optimiser moves the atoms and the cell, with the stress corrected for the finite cutoff."}, "values": {"volume_Å3_per_atom": 31.04, "density_g_per_cm3": 4.17, "formation_energy_eV_per_atom": -0.446, "band_gap_eV": 1.69, "least_direct_gap_eV": 1.72, "magnetic_order": "none"}, "structure": {"cell": {"a": 8.576, "b": 3.99, "c": 10.885}, "sites": [["Sb", "4c", 0.0974, 0.25, 0.1291], ["S", "4c", 0.3347, 0.25, 0.4707], ["Br", "4c", 0.0421, 0.25, 0.7053]], "relaxed_in": "PBE", "starting_structure": "a measured one from the Crystallography Open Database", "before_relaxation": {"space_group": "Pnma", "cell": {"a": 8.178, "b": 3.934, "c": 9.7}, "sites": [["Sb", "4c", 0.1231, 0.25, 0.1321], ["S", "4c", 0.337, 0.25, 0.4518], ["Br", "4c", 0.0132, 0.25, 0.6768]]}}, "measured": ["Measured at an unlisted temperature: a = 8.178 Å, b = 3.934 Å and c = 9.700 Å (Inushima, Journal of Physics and Chemistry of Solids 60, 587, 1999; COD 1521208). The relaxed volume is 19.4% larger. In the measured cell, the relaxed fractional coordinates put the farthest atom 0.36 Å from its measured place."], "notes_on_the_results": {"notes": ["Relaxed SbSBr: space group Pnma, 12 atoms in the primitive cell, 31.04 Å³ per atom, 4.17 g/cm³", "Neighbours: Sb has 3 S (1 at 2.50 and 2 at 2.70 Å) and 2 Br at 2.94 Å. S has 3 Sb (1 at 2.50 and 2 at 2.70 Å). Br has 2 Sb at 2.94 Å (85° apart). The shortest Sb–Sb distance is 3.83 Å.", "The strongest bonds, judged by their lengths, form chains, and the shortest contact between those is S–Br at 3.58 Å.", "Formation energy: −0.446 eV per atom, from rhombohedral Sb (space group R-3m), orthorhombic S₈ (space group Fddd) and solid Br₂ (space group Cmce).", "Magnetism: no moments survive from a start with parallel spins.", "Band gap (PBE): 1.69 eV, indirect, from a point near k = (0.22, 0, 0) to Γ. At their nearest, the two edges' k-points lie 0.16 Å⁻¹ apart. The least direct gap is 1.72 eV, at Γ. Here k is in the reciprocal axes of the conventional cell."]}, "run_times": {"this_calculation": ["VASP, PBE single point (12 atoms, 16 k-points, spin-polarised, light settings): 52 s on 16 vCPUs (AMD EPYC).", "The learned potential PET-OMat, finite-difference Hessian to precondition DFT's relaxation, 3 runs (12 atoms): 8 to 9 s each on 4 vCPUs (AMD EPYC), summing to 26 s.", "VASP, PBE relaxation, 3 runs (12 atoms): from 1.7 min (16 k-points, 3 steps) to 3.9 min (16 k-points, 7 steps) on 16 vCPUs (AMD EPYC), summing to 8.6 min.", "VASP, PBE single point with band energies (12 atoms, 36 k-points, bands at 100 k-points): 4.6 min on 16 vCPUs (AMD EPYC).", "Together these used 3.8 vCPU-hours."]}}